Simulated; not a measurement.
{"formula": "LaMgZnAl", "space_group": "F-43m", "property": "Bader charges", "method": {"name": "r²SCAN, with Bader's analysis of the density", "program": "our DFT code", "known_error": "In our tests on over 100 crystals, our DFT code's and VASP's mean charges of an element differed by 0.01 e in the median, and by about 0.3 e at most, in perchlorates, where our DFT code's match a calculation with all the electrons."}, "notes": ["A Bader charge is not an oxidation state: in a salt it's usually smaller, and in an alloy it also counts how the atoms share the space.", "Our own script averages the atoms' charges, and gives any maximum of the density on a bond between two like atoms of a non-metal or metalloid to those atoms.", "Electrons between the atoms, as in an electride, count as an atom's unless the density has a maximum there."], "structure": {"cell": {"a": 7.131}, "sites": [["La", "4a", 0, 0, 0], ["Mg", "4b", 0.5, 0.5, 0.5], ["Zn", "4c", 0.25, 0.25, 0.25], ["Al", "4d", 0.75, 0.75, 0.75]], "relaxed_in": "r²SCAN", "starting_structure": "a calculated one from the Alexandria database"}, "values": {"mean_charges_e": {"La": 1.05, "Mg": 1.46, "Zn": -1.04, "Al": -1.47}, "mean_basin_volumes_Å3": {"La": 24.0, "Mg": 7.7, "Zn": 26.4, "Al": 32.5}}, "ground_state": {"method": "r²SCAN", "program": "our DFT code", "energy_above_hull_meV_per_atom": 97, "magnetic_order": "none"}, "run_times": {"this_property": ["Our DFT code, r²SCAN single point with Bader charges (4 atoms, 13×13×13 k-mesh): 18 s on 4 vCPUs (Intel Xeon)."]}}